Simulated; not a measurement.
{"formula": "EuF3", "space_group": "Pnma", "property": "a structure, formation energy and energy above competing phases from up to four learned potentials", "method": {"name": "a look by learned potentials, starting from the crystal as relaxed in r²SCAN", "program": "UPET 0.3.1; MACE 0.3.16; ASE 3.30", "run_in": "the learned potential PET-OMATPES", "as_run": ["Learned potentials relaxed the crystal again, with its symmetry kept, so the structure and all values here come from their relaxations and not from DFT's. They give no moments and no gap. This is PET-OMATPES's structure."], "in_general": "Up to four learned potentials, and not DFT, relax the crystal, its elements and its likeliest competing phases: PET-MAD 1.6 and PET-OMATPES, which learned r²SCAN, and PET-OMat and MACE-MPA-0, which learned PBE. The first that suits it gives the values. None has dispersion or tells magnetic orders apart. For nine in ten dense, nonmagnetic crystals, volume was within 1% of r²SCAN's, and energy above competing phases within 25 meV per atom. ASE relaxes each structure, and our own scripts compare their energies. A gas is taken as a solid, with a fixed correction to r²SCAN's gas in the potentials that learned that functional.", "caveats": ["In our tests against r²SCAN, PET-OMATPES's formation energies were typically 0.1 eV too low for each Eu (with a scatter of 0.05)."]}, "notes": ["potential | learned from | space group | volume (Å³ per atom) | formation energy (eV per atom) | height above the lowest mixture (meV per atom) | height above the formula's lowest other listed structure (meV per atom)", "PET-MAD is left out, since it didn't learn Eu soundly.", "In our tests against r²SCAN, PET-OMATPES's formation energies were typically 0.1 eV too low for each Eu (with a scatter of 0.05).", "Fixed settings of the potentials' relaxations of a crystal and its competing phases, unless a run says otherwise: BFGS moves the atoms and the cell together, in steps of up to 0.15 Å, until the forces are under 0.003 eV/Å or ten energies in a row lie within 0.04 meV per atom. It stops after 300 steps, or fewer in a cell of over 20 atoms, and has then settled only if its energy moved by under 2 meV per atom in the last fifth of those steps."], "values": {"volume_in_a_learned_potential_at_its_own_relaxed_structure_in_Å³_per_atom": 12.72, "formation_energy_in_a_learned_potential_at_its_own_relaxed_structures_in_eV_per_atom": -3.997, "energy_above_competing_phases_in_a_learned_potential_at_its_own_relaxed_structures_in_meV_per_atom": 14}, "structure": {"cell": {"a": 6.64, "b": 7.017, "c": 4.368}, "sites": [["Eu", "4c", 0.133, 0.25, 0.0642], ["F", "4c", 0.4817, 0.25, 0.9267], ["F", "8d", 0.1652, 0.5657, 0.8961]], "relaxed_in": "r²SCAN", "starting_structure": "a measured one from the Crystallography Open Database"}, "notes_on_the_results": {"notes": ["Learned potentials relaxed the crystal again, with its symmetry kept, so the structure and all values here come from their relaxations and not from DFT's. They give no moments and no gap. This is PET-OMATPES's structure.", "Relaxed EuF₃: space group Pnma, 16 atoms in the primitive cell, 12.72 Å³ per atom, 6.82 g/cm³", "{\"group\": \"Pnma\", \"cell\": {\"a\": 6.588, \"b\": 7.001, \"c\": 4.412}, \"sites\": [[\"Eu\", \"4c\", 0.1357, 0.25, 0.0574], [\"F\", \"4c\", 0.4814, 0.25, 0.9203], [\"F\", \"8d\", 0.1648, 0.5652, 0.8892]]}", "Neighbours: Eu has 9 F at 2.34 to 2.52 Å. F1 has 3 Eu (1 at 2.34, 1 at 2.36 and 1 at 2.52 Å). F2 has 3 Eu (1 at 2.34, 1 at 2.35 and 1 at 2.38 Å). The shortest Eu–Eu distance is 3.71 Å.", "PET-OMATPES | r²SCAN | Pnma | 12.72 | −3.997 | −221 | 14", "PET-OMat | PBE | Pnma | 13.67 | −3.540 | −118 | −15", "MACE-MPA-0 | PBE | Pnma | 13.21 | −3.461 | −121 | −3", "Each potential's energies are on its own scale. It relaxed the elements too, and the listed phases that were likeliest to compete: 5 compounds of other formulas and 2 other structures of this formula. In PET-OMATPES the energy above these competing phases is 14 meV per atom, which is the height above the lowest other listed structure.", "In PET-OMATPES and PET-OMat, the lowest mixture is 52% Eu₂F₅ (from our own calculations, space group C2/c) and 48% Eu₄F₁₅ (structure by analogy, space group R-3c), by atoms. In MACE-MPA-0, it is 52% Eu₂F₅ (structure by analogy, space group C2/c) and 48% Eu₄F₁₅ (structure by analogy, space group R-3c), by atoms. In each potential, the formula's lowest other listed structure is EuF₃ (structure by analogy, space group P-3c1).", "Relaxing the crystal took 25 steps in PET-OMATPES (from PET-OMat's result), 29 steps in PET-OMat and 25 steps in MACE-MPA-0."]}, "run_times": {"this_calculation": ["The learned potentials MACE-MPA-0, PET-OMat and PET-OMATPES, relaxation in each, 11 runs: from 14 s (1 atom) to 63 s (38 atoms) on 4 vCPUs (AMD EPYC), summing to 8.2 min.", "The learned potentials MACE-MPA-0, PET-MAD, PET-OMat and PET-OMATPES, relaxation in each (4 atoms): 28 s on 4 vCPUs (AMD EPYC).", "Together these used 35 vCPU-minutes."]}}